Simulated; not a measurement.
{"formula": "K2TlRhBr6", "space_group": "R-3", "property": "spin–orbit splittings at the band edges", "method": {"name": "r²SCAN with spin–orbit coupling", "program": "dft", "known_error": "In our tests on 11 semiconductors with no atom heavier than tellurium, r²SCAN's split-off energies were typically 5% under the measured ones (in Carrier and Wei, arXiv:cond-mat/0403409), while its gaps are usually too narrow, and its spin splittings have had only one test against measurement (Sakano et al., arXiv:1205.3005)."}, "notes": ["The bands, and so the gap, were made self-consistent with spin–orbit coupling, with no atom moved.", "The crystal has an inversion, which with time reversal keeps every level twofold, so no band's spins are split.", "Coordinates of k are in the reciprocal axes of the conventional cell.", "The remaining notes are on the crystal's structure and ground state.", "In our tests on compounds of Rh, Ir, Pd, Pt or Au with oxygen or a halogen, the gap in r²SCAN+rVV10 was typically 30 to 50% narrower than HSE06's, which may itself be too wide.", "With spin–orbit coupling a gap in r²SCAN+rVV10 is usually too narrow, so it needn't be nearer the real one than the gap without."], "values": {"r²SCAN_gap_without_the_coupling_eV": 1.54, "r²SCAN_gap_with_the_coupling_eV": 1.4, "valence_top_at": "zone-boundary point k = (0, 0.5, 1)", "conduction_bottom_at": "zone-boundary point k = (0, 0, 1.5)", "valence_spin_splitting_meV": 0, "valence_spin_splitting_coefficient_α_eV_Å": 0, "conduction_spin_splitting_meV": 0, "conduction_spin_splitting_coefficient_α_eV_Å": 0}, "structure": {"cell": {"a": 7.951, "c": 17.479}, "sites": [["K", "6c", 0, 0, 0.2597], ["Tl", "3a", 0, 0, 0], ["Rh", "3b", 0, 0, 0.5], ["Br", "18f", 0.0521, 0.2805, 0.5814]], "relaxed_in": "r²SCAN+rVV10", "starting_structure": "a calculated one from the Alexandria database"}, "ground_state": {"method": "r²SCAN+rVV10", "program": "dft", "energy_above_hull_meV_per_atom": 43, "magnetic_order": "none"}, "notes_on_the_results": {"notes": ["Without the coupling, neither edge is a threefold level that lies clear of the other bands, so no split-off energy is given."]}, "run_times": {"this_property": ["r²SCAN single point, 2 runs (10 atoms): 7 s (3×3×3 k-mesh) and 12 s (5×5×5 k-mesh) on 4 vCPUs (Intel Xeon).", "r²SCAN single point with band energies, 3 runs (10 atoms, 3×3×3 k-mesh): from 6 s (bands at 15 k-points) to 12 s (bands at 48 k-points) on 4 vCPUs (Intel Xeon), summing to 28 s.", "r²SCAN+SOC single point with band energies (10 atoms, 3×3×3 k-mesh, with a search for the band edges over many further k-points): 7 s on 16 vCPUs (Intel Xeon).", "Together these used 5.0 vCPU-minutes."]}}